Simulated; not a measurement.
{"formula": "Cs3AlAs2", "space_group": "P2_1/c", "property": "surface energy and band edges", "of": {"face": "(1 0 0)", "terminations": ["half a plane of Cs, with Cs at 0.31 Å and Cs at 1.04 Å beneath it as cut", "half a plane of Cs, with Cs at 1.25 Å and As at 1.77 Å beneath it as cut"]}, "method": {"name": "r²SCAN+rVV10 on a slab", "program": "dft"}, "notes": ["The cut leaves half of one plane on each side, and a face that ends in a whole plane can have very different values.", "The cut breaks 11.2 Cs–As (3.55 to 4.19 Å) bonds per nm², besides 4.1 Cs–Al (3.62 to 4.18 Å) and 3.5 Cs–Cs (3.91 to 4.23 Å) contacts, for the two new faces together.", "The slab's two sides differ, so its energy and stress are their means, and any pair of numbers is in the order of the terminations.", "The slab is bare and stoichiometric. A learned potential (PET-OMat) chose its cut.", "The remaining notes are on the crystal's structure and ground state.", "The gap in r²SCAN+rVV10 is typically 20 to 30% too narrow, by our tests."], "caution": "Some of these results are doubtful; see the notes after them.", "structure": {"cell": {"a": 11.341, "b": 8.787, "c": 19.31, "beta": 99.02}, "sites": [["Cs", "4e", 0.0818, 0.0478, 0.2465], ["Cs", "4e", 0.1535, 0.5163, 0.9689], ["Cs", "4e", 0.2647, 0.0794, 0.9231], ["Cs", "4e", 0.2924, 0.1226, 0.6621], ["Cs", "4e", 0.3581, 0.7364, 0.2889], ["Cs", "4e", 0.3774, 0.565, 0.6138], ["Al", "4e", 0.0451, 0.6145, 0.5539], ["Al", "4e", 0.4641, 0.0535, 0.4269], ["As", "4e", 0.0498, 0.1611, 0.0661], ["As", "4e", 0.1072, 0.7046, 0.14], ["As", "4e", 0.4016, 0.1399, 0.3118], ["As", "4e", 0.491, 0.71, 0.9681]], "relaxed_in": "r²SCAN+rVV10", "starting_structure": "a measured one from the Crystallography Open Database", "slab": {"atoms": 96, "thickness_A": 22.4, "surface_cell": {"a": 8.79, "b": 19.31, "gamma": 90.0}}}, "values": {"mean_surface_energy_J_per_m2": null, "ionisation_energy_eV": null, "electron_affinity_eV": null}, "ground_state": {"method": "r²SCAN+rVV10", "program": "dft", "energy_above_hull_meV_per_atom": 3, "magnetic_order": "none"}, "notes_on_the_results": {"notes": ["As cut, the slab has an electric field inside, from a polar cut or from charge that passes between its sides, and it wasn't relaxed. Another termination of this face needn't have one. Such a field tilts a slab's levels, and makes its energy depend on its thickness. So its figures are unreliable, and none is given as a value.", "The remaining notes are on the crystal's structure and ground state.", "Learned potentials relaxed some other structures of this formula and put them higher, and DFT didn't calculate them, so one may still be lower."], "on_the_method": {"known_error": "None applies, since it gives no value."}}, "run_times": {"this_property": ["The learned potential PET-OMat, first guess at the structure, which DFT may not use (48 atoms): 11 s on 4 vCPUs (AMD EPYC).", "The learned potential PET-OMat, screening and relaxations of candidate slabs, 5 runs: from 1.8 min (at most 128 atoms, 1 face) to 16 min (at most 128 atoms, 13 faces) on 16 vCPUs (AMD EPYC), summing to 27 min.", "r²SCAN+rVV10 relaxation in a fixed cell, 6 runs (cell with vacuum): from 52 s (48 atoms, 2 k-points, 5 steps) to 5.7 min (96 atoms, 6 k-points, 10 steps) on 16 vCPUs (AMD EPYC), summing to 14 min.", "r²SCAN+rVV10 single point, 16 runs: from 18 s (48 atoms, 18 k-points) to 7.6 min (96 atoms, 21 k-points, cell with vacuum) on 16 vCPUs (AMD EPYC), summing to 28 min.", "r²SCAN+rVV10 single point with band energies, 5 runs: from 15 s (48 atoms, 8 k-points, bands at 1 k-point) to 5.9 min (96 atoms, 8 k-points, bands at 10 k-points, cell with vacuum) on 16 vCPUs, summing to 16 min.", "HSE06 single point with band energies (48 atoms, 4 k-points, bands at 2 k-points): 58 s on 32 vCPUs (Intel Xeon).", "HSE06 single point, 2 runs (48 atoms, cell with vacuum): 2.2 min (2 k-points) and 3.1 min (4 k-points) on 16 vCPUs.", "Together these used 25 vCPU-hours.", "These runs were for 4 cuts of its faces together."]}}